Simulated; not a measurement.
{"formula": "CsKBiO3", "space_group": "C2/c", "property": "plasma frequency and Fermi velocity", "method": {"name": "r²SCAN", "program": "The DFT code and BoltzTraP2 26.3.1", "known_error": "In our tests on 28 metals, its plasma frequencies missed the measured ones by 13% in the median and were mostly too high, most of all in the magnets Fe and FeSn, at 1.7 and 2.6 times the measured."}, "notes": ["BoltzTraP2 interpolated the bands from 13877 irreducible k-points. The sums over the Fermi surface are at 300 K, without spin–orbit coupling. The plasma frequency is Drude's, unscreened. All electrons are taken to have one mean free path λ, which isn't calculated. Correlations that make electrons heavier are left out."], "caution": "Some of these results are doubtful; see the notes after them.", "structure": {"cell": {"a": 6.534, "b": 12.763, "c": 6.364, "beta": 97.48}, "sites": [["Cs", "4e", 0, 0.2536, 0.25], ["K", "4e", 0, 0.5805, 0.25], ["Bi", "4e", 0, 0.9442, 0.25], ["O", "4e", 0, 0.7827, 0.25], ["O", "8f", 0.2057, 0.0264, 0.4978]], "relaxed_in": "r²SCAN", "starting_structure": "a calculated one from the Alexandria database"}, "values": {"plasma_frequency_eV": 1.17, "rms_fermi_velocity_1e5_m_per_s": 2.53, "resistivity_times_mean_free_path_1e-16_ohm_m2": 98.2, "lowest_plasma_frequency_eV": 0.17, "highest_plasma_frequency_eV": 2.01, "resistivity_times_mean_free_path_along_best_axis_1e-16_ohm_m2": 33.6, "resistivity_times_mean_free_path_along_worst_axis_1e-16_ohm_m2": null}, "ground_state": {"method": "r²SCAN", "program": "dft", "energy_above_hull_meV_per_atom": 69, "magnetic_order": "none"}, "notes_on_the_results": {"notes": ["The plasma frequency is 2.01 eV along c, 0.20 along b and 0.17 normal to the bc plane, with a root mean square of 1.17. On their own k-mesh, these sums have 0.18 states per eV and atom at the Fermi level.", "The resistivity times λ is 33.6 × 10⁻¹⁶ Ω m² along c, 2200 along b and 3000 normal to the bc plane, with a harmonic mean of 98.2. A product of over 999 isn't given as a value, since it is only rough, and the k-mesh's noise can make it far too low.", "The figures for some directions aren't settled, since a plasma frequency differs by 0.10 eV between the two densest k-meshes that were used.", "A plasma frequency under 0.2 eV may be mostly the k-mesh's noise.", "Its free electrons move almost only along one direction. Such a metal often opens a gap by a Peierls distortion, which needs a larger cell or less symmetry than the relaxation allows.", "In this method it has few carriers, whose number rests on a slight overlap of the bands, so these figures are only rough.", "The remaining notes are on the crystal's structure and ground state.", "The ground state's bands, in r²SCAN, touch or overlap only slightly, and that functional can close a real gap."]}, "run_times": {"this_property": ["r²SCAN single point with band energies, 19 runs (12 atoms, 162 k-points): from 12 s (bands at 94 k-points) to 53 s (bands at 1,983 k-points) on 16 vCPUs (Intel Xeon), summing to 9.7 min.", "BoltzTraP2, band interpolation and Boltzmann transport, 4 runs (12 atoms, 2 bands): from 2 s (94 irreducible k-points) to 12 s (1,686 irreducible k-points) on 4 vCPUs (Intel Xeon), summing to 19 s.", "BoltzTraP2, band interpolation and Boltzmann transport, 2 runs (12 atoms, 2 bands): 52 s (4,906 irreducible k-points) and 9.3 min (13,877 irreducible k-points) on 32 vCPUs (Intel Xeon).", "Together these used 8.0 vCPU-hours."]}}